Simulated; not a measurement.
{"series": "Guests put into the same voids of amorphous Ru₅₀Ti₅₀, in which only the guest changes", "guest": "Hf", "host": "amorphous Ru₅₀Ti₅₀", "what": "One extra Hf atom, put in turn into each cell's roomiest void and the roomiest that lies 4.5 Å or more from that, and the lowest way that was found out of the place in which it comes to rest. That can be the site of a host atom, which it has pushed away. These are single hops, often uphill or with neighbours moving too, and not a path across the film.", "method": "Plane-wave PAW DFT in our DFT code, in neutral cells at the host's own lattice, with a Gaussian smearing of 0.1 eV and no vibrational terms. r²SCAN relaxed the atoms to about 0.025 eV/Å, and ran climbing-image elastic bands to 0.06, at the one k-point (¼, ¼, ¼) and without the program's default test that a top has only one unstable direction. Its energies are single points with a search for lower electronic states, on a shifted 2×2×2 mesh, with a smooth cutoff centred on 510 eV, and are extrapolated to no smearing. PBEsol and RPBE have the same structures, scaled to the host's volume in that functional, with no relaxation or search of their own, so a very low barrier can come out negative. They start from r²SCAN's state, or for a foreign guest from V to Ni afresh, with a moment on it.", "search": "The learned potential PET-MAD-S 1.6 let the guest fall, up to six times, to any lower state that it found within 2 Å or behind a barrier under 0.3 eV. It then pulled it in up to 16 directions until it rested in a well 2 Å or more away, and relaxed up to six of those paths. r²SCAN ran up to four of the lowest. From r²SCAN's start, another learned potential then made bands to up to 32 points around the guest, and r²SCAN ran up to three of the lowest. Where r²SCAN met a lower start, both searches proposed again from there, for up to six rounds in all. r²SCAN's lowest band from the last start that moves the guest 1.8 Å or more is given, with any that ends in a well preferred. In 1 of the voids a like guest's result pointed to a much lower path or site, so its path, or its whole structure with this guest in its place, was tried too, with more rounds from any lower start. ", "definitions": "The solution energy is the cell's with the guest, less the host's and that of an atom of the guest's element. Where the host relaxed to a lower state once the guest was taken out, that state is the reference (host_settled_by_eV). The barrier is the path's top over its start, and the top over the element is the sum of those two. Any settling of the glass along the path counts in its top and end. An element's reference is its crystal, relaxed in each functional: hexagonal close-packed Hf. A rate is (kT/h) exp(−barrier/kT), with that prefactor assumed, for a guest that is already at the start. It ignores the hop back, and so is no rate of diffusion. Neighbours lie within 0.45 Å of the sum of the two covalent radii. Charges and volumes are Bader's, and are null where the program warned of unstable basins at or beside the guest, and for Be, whose charges proved erratic. Moments are Hirshfeld's, and in a host that is otherwise no magnet a small one on the cell alone may be an artefact. atoms_near lists those within 3.6 Å of the guest, by their x, y and z from it in Å. band is at the one k-point, and gives each image's distance of the guest from its start in Å, and its energy in eV. Of the other bands, an unfinished one was usually stopped as too high, so its top is no saddle, and one to no well ends under 0.05 eV below its top. band's_warnings are the program's own codes. estimated_change_at_a_relaxed_volume_eV comes from the pressures and the bulk modulus, and isn't included in any value.", "lab_check": "This missed its check. In 16 scored cases in glasses of metals alone, the main method's mean barrier was on average 48% from the measured activation energy of diffusion (Hahn et al., 1987; Dörner and Mehrer, 1991; Sharma et al., 1994; Faupel et al., 2003; Rigoni et al., 2024), and too low in all, where our mark was 20%. So these single hops' barriers and rates shouldn't be taken for those of long-range diffusion. Changes between guests in one glass were off by a mean of 0.18 eV, or 65% of their measured size, and 8 of the 8 over 0.3 eV had the right sign. Ag's mean barrier in CuZr was 32% over a doubtful measurement that we had set aside beforehand. No solution energy was checked.", "known_errors": "Sites differ, so in nitrides and carbides a case's mean solution energy has a standard error of about 0.24 eV (34% of its typical size), and its mean barrier one of 0.23 eV (18%). In other hosts those are 0.16 eV (26%) and 0.18 eV (16%). A missed path leaves a barrier too high, and a missed site leaves a solution energy too high and usually its barrier too low. A settling of the glass that no run exposed counts as binding, and leaves a solution energy too low. The later rounds of the search lowered the first round's top by over 0.1 eV in 161 of 791 voids. In 5% of hops the motion across the top is chiefly the host's, so the barrier of the guest's own step may differ. In 15 cases, a search twice as hard from another seed moved 90 solution energies by a mean of 0.24 eV (31% of their mean size): 22 down and 14 up by over 0.1 eV, and at worst by 2.0. It moved 88 barriers by a mean of 0.29 eV (22% of their mean size): 22 down and 24 up by over 0.1 eV, and at worst by 2.5. It moved those 15 cases' mean barriers by a mean of 0.16 eV (12% of their mean size). Going from the one k-point to the mesh moved 1309 barriers of voids and vacancies by a mean of 0.05 eV (5% of their mean size), and a 3×3×3 mesh then moved 16 voids' barriers by a mean of 0.02 eV (1% of their mean size). VASP's r²SCAN, on the same structures, differed from 23 barriers by a mean of 0.005 eV (0.5% of their mean size). The test of a top's order left 13 voids' barriers unchanged, 12 of them in metallic glasses. Three more, in trial cells of nitrides, gave no comparison, as the repeat found a lower start. No larger cell was tried.", "the_host": {"cells": "3 periodic cells with no surface, chosen from four or five for a low energy and no strong Bragg peak, though so small a cell can be partly ordered or demixed. Learned potentials quenched them from the melt (NEP89, under 1 GPa, at about 100 K/ps; PET-MAD-S 1.6 at about 100 and 2000 K/ps). The learned PET-MAD-S 1.6 annealed each briefly and kept whichever of 510 or more local disturbances, swaps of unlike atoms among them, lowered it, and r²SCAN relaxed it to about zero stress. Such a glass can still settle further, and a deposited film can be more porous, less pure or crystalline.", "atoms_in_a_cell": {"Ru": 50, "Ti": 50}, "in_r²SCAN_without_spin": {"density_g_cm3": 8.17, "one_cell's_rough_bulk_modulus_GPa": 200, "states_at_the_Fermi_level_per_eV_and_atom": 0.7, "mean_Bader_charges_e": {"Ru": -1.29, "Ti": 1.29}}}, "over_the_voids": {"solution_energy_eV": {"count": 6, "mean": {"PBEsol": -0.38, "RPBE": -0.34}, "r²SCAN's_range": [0.73], "r²SCAN's_standard_error": 0.41, "methods'_agreement_beyond_0.05_eV": {"on_each_member's_sign": {"agree": 6, "disagree": 0}, "on_each_pair's_order": {"agree": 14, "disagree": 0, "too_close_to_tell": 1}}}, "barrier_eV": {"count": 6, "mean": {"r²SCAN": 1.27, "PBEsol": 1.14, "RPBE": 1.13}, "r²SCAN's_range": [0.69, 2.6], "r²SCAN's_standard_error": 0.28, "methods'_agreement_beyond_0.05_eV": {"on_each_member's_sign": {"agree": 6, "disagree": 0}, "on_each_pair's_order": {"agree": 11, "disagree": 1, "too_close_to_tell": 3}}}, "top_over_the_element_eV": {"count": 6, "mean": {"PBEsol": 0.76, "RPBE": 0.79}, "r²SCAN's_range": [2.77], "r²SCAN's_standard_error": 0.54, "methods'_agreement_beyond_0.05_eV": {"on_each_member's_sign": {"agree": 5, "disagree": 1}, "on_each_pair's_order": {"agree": 15, "disagree": 0}}}}, "voids": [{"cell": 1, "took_the_site_of_a_host_atom": "Ti", "solution_energy_eV": {"r²SCAN": 0.32, "PBEsol": 0.27, "RPBE": 0.26}, "barrier_eV": {"r²SCAN": 1.07, "PBEsol": 1.0, "RPBE": 0.87}, "top_over_the_element_eV": {"r²SCAN": 1.4, "PBEsol": 1.26, "RPBE": 1.13}, "end_over_start_eV": {"r²SCAN": -0.03, "PBEsol": -0.01, "RPBE": -0.05}, "log10_of_the_hop's_rate_per_s": {"100 °C": {"r²SCAN": -1.6, "PBEsol": -0.6, "RPBE": 1.1, "spread": 2.7}, "400 °C": {"r²SCAN": 5.1, "PBEsol": 5.7, "RPBE": 6.6, "spread": 1.5}}, "in_r²SCAN": {"start's_distance_from_the_void_Å": 2.2, "at_the_start": {"neighbours": {"Ru": {"count": 7, "shortest_Å": 2.6, "mean_Å": 2.97}, "Ti": {"count": 8, "shortest_Å": 2.74, "mean_Å": 3.07}}, "charge_e": 1.19, "volume_Å³": 14.9, "moment_μB": 0.0, "atoms_near": "Ru -0.61 -2.51 -0.26; Ru 2.51 0.32 -0.67; Ti -0.70 1.62 2.10; Ti -2.27 -0.80 1.48; Ru -2.62 1.11 -0.09; Ti 0.51 -0.46 -2.85; Ru 1.93 1.32 1.89; Ti -0.66 2.54 -1.47; Ti 2.00 -2.03 -1.07; Ti -2.39 -1.28 -1.51; Ru 1.11 2.92 0.09; Ti 1.84 -1.10 2.30; Ru -1.66 0.68 -2.73; Ru -0.36 -0.54 3.28"}, "host_atoms_displaced_over_1_Å_at_the_start": {"Ru": 3, "Ti": 1}, "rise_in_the_cell's_pressure_on_insertion_GPa": 2.86, "estimated_change_at_a_relaxed_volume_eV": {"solution_energy": -0.19, "barrier": -0.07}, "at_the_top": {"neighbours": {"Ru": {"count": 6, "shortest_Å": 2.6, "mean_Å": 2.93}, "Ti": {"count": 8, "shortest_Å": 2.8, "mean_Å": 3.07}}, "charge_e": 1.3, "volume_Å³": 14.8, "moment_μB": 0.0, "cell's_moment_μB": 0.5, "atoms_near": "Ru -1.58 0.47 -2.01; Ru 2.59 0.20 0.49; Ru -0.60 -2.58 0.63; Ti -0.74 2.64 -0.57; Ru -2.54 1.03 0.69; Ti -2.42 -1.42 -0.73; Ti 1.34 -1.33 2.31; Ti 2.08 -2.13 -0.38; Ti -0.69 1.44 2.64; Ru 1.16 2.72 1.10; Ti -2.13 -0.99 2.15; Ti 0.96 -0.39 -3.06; Ti 2.27 2.13 -1.32"}, "moving_most_across_the_top": "Ti, 3.2 Å from the guest", "at_the_end": {"neighbours": {"Ru": {"count": 7, "shortest_Å": 2.56, "mean_Å": 2.85}, "Ti": {"count": 8, "shortest_Å": 2.79, "mean_Å": 3.17}}, "charge_e": 1.36, "volume_Å³": 14.2, "moment_μB": 0.0}, "jump_Å": 2.7, "neighbours_left_behind": 7, "other_atoms_that_moved_over_1_Å": ["Ti 2.9", "Ti 2.8", "Ti 2.7"], "band": [[0.0, 0.0], [0.3, 0.05], [0.5, 0.35], [0.7, 0.84], [0.9], [1.3, 0.93], [1.5], [1.8, 0.65], [2.3, 0.37], [2.5, 0.21], [2.7, 0.07]], "other_bands'_tops_eV": ["1.56 (unfinished)", "4.22 (unfinished)", "5.17 (unfinished)"], "moved_with_spin": false, "rise_in_the_cell's_pressure_from_start_to_top_GPa": 0.45}}, {"cell": 1, "took_the_site_of_a_host_atom": "Ti", "solution_energy_eV": {"r²SCAN": 0.17, "PBEsol": 0.06, "RPBE": 0.1}, "barrier_eV": {"r²SCAN": 2.6, "PBEsol": 2.48, "RPBE": 2.37}, "top_over_the_element_eV": {"r²SCAN": 2.77, "PBEsol": 2.53, "RPBE": 2.46}, "end_over_start_eV": {"r²SCAN": 0.88, "PBEsol": 0.64, "RPBE": 0.74}, "log10_of_the_hop's_rate_per_s": {"100 °C": {"r²SCAN": -22.2, "PBEsol": -20.6, "RPBE": -19.1, "spread": 3.1}, "400 °C": {"r²SCAN": -6.3, "PBEsol": -5.4, "RPBE": -4.6, "spread": 1.7}}, "in_r²SCAN": {"start's_distance_from_the_void_Å": 2.1, "at_the_start": {"neighbours": {"Ru": {"count": 9, "shortest_Å": 2.7, "mean_Å": 2.88}, "Ti": {"count": 5, "shortest_Å": 2.96, "mean_Å": 3.09}}, "charge_e": 1.47, "volume_Å³": 13.3, "moment_μB": 0.0, "cell's_moment_μB": 0.6, "atoms_near": "Ru -2.07 -1.23 1.21; Ru 1.03 2.22 1.14; Ru -1.83 1.82 0.80; Ru 0.85 -2.55 0.29; Ru 1.83 1.53 -1.37; Ru -2.26 0.01 -1.59; Ti -0.70 2.54 -1.35; Ti 2.44 -1.14 -1.26; Ru 2.85 0.23 0.89; Ru -0.69 0.63 2.86; Ti 0.07 -1.72 2.55; Ti -1.82 -2.45 -0.96; Ti 0.41 0.49 -3.16; Ru -0.53 -1.77 -3.07"}, "host_atoms_displaced_over_1_Å_at_the_start": {"Ru": 2, "Ti": 4}, "rise_in_the_cell's_pressure_on_insertion_GPa": 2.71, "estimated_change_at_a_relaxed_volume_eV": {"solution_energy": -0.17, "barrier": -0.1}, "at_the_top": {"neighbours": {"Ru": {"count": 8, "shortest_Å": 2.46, "mean_Å": 2.89}, "Ti": {"count": 5, "shortest_Å": 2.87, "mean_Å": 3.14}}, "charge_e": 1.28, "volume_Å³": 14.2, "moment_μB": 0.0, "atoms_near": "Ru -1.29 1.94 -0.80; Ru 0.69 -0.27 -2.44; Ru -0.78 0.24 2.53; Ru 1.81 -1.23 1.50; Ru -1.89 -0.71 -1.83; Ti -0.32 -2.68 0.99; Ti 1.70 1.60 1.74; Ru -2.88 -0.09 0.60; Ti 1.86 -2.28 -0.92; Ti 1.60 1.94 -2.22; Ti 3.45 0.38 -0.17; Ru -0.34 -2.88 -1.95"}, "moving_most_across_the_top": "Ti, 2.9 Å from the guest", "at_the_end": {"neighbours": {"Ru": {"count": 8, "shortest_Å": 2.62, "mean_Å": 2.77}, "Ti": {"count": 4, "shortest_Å": 2.92, "mean_Å": 3.02}}, "charge_e": 1.38, "volume_Å³": 13.5, "moment_μB": 0.0, "cell's_moment_μB": 0.7}, "jump_Å": 3.06, "neighbours_left_behind": 8, "other_atoms_that_moved_over_1_Å": ["Ti 2.9", "Ti 2.9", "Ti 2.6", "Ru 2.2"], "band": [[0.0, 0.0], [0.1, 0.07], [0.5, 1.8], [1.0, 1.9], [1.4, 1.72], [1.4, 1.78], [1.6, 1.95], [2.2, 2.38], [3.1, 1.53], [3.1, 0.86], [3.1, 0.84]], "other_bands'_tops_eV": ["3.27 (unfinished)"], "moved_with_spin": false, "rise_in_the_cell's_pressure_from_start_to_top_GPa": 0.67}}, {"cell": 2, "solution_energy_eV": {"r²SCAN": -0.61, "PBEsol": -0.82, "RPBE": -0.64}, "barrier_eV": {"r²SCAN": 0.69, "PBEsol": 0.72, "RPBE": 0.71}, "top_over_the_element_eV": {"r²SCAN": 0.08, "PBEsol": -0.1, "RPBE": 0.07}, "end_over_start_eV": {"r²SCAN": 0.34, "PBEsol": 0.22, "RPBE": 0.32}, "log10_of_the_hop's_rate_per_s": {"100 °C": {"r²SCAN": 3.5, "PBEsol": 3.2, "RPBE": 3.3, "spread": 0.3}, "400 °C": {"r²SCAN": 8.0, "PBEsol": 7.8, "RPBE": 7.8, "spread": 0.2}}, "in_r²SCAN": {"start's_distance_from_the_void_Å": 1.1, "at_the_start": {"neighbours": {"Ru": {"count": 6, "shortest_Å": 2.54, "mean_Å": 2.68}, "Ti": {"count": 7, "shortest_Å": 2.71, "mean_Å": 3.14}}, "volume_Å³": 15.5, "moment_μB": 0.0, "atoms_near": "Ru -1.85 1.46 0.94; Ru 1.60 -0.01 -1.98; Ru 2.27 1.35 0.12; Ru -0.37 2.10 -1.57; Ti 0.47 -2.49 -0.98; Ru -1.04 -0.92 -2.43; Ti -1.24 -0.66 2.43; Ru 0.80 1.15 2.54; Ti 0.30 2.96 0.84; Ti -2.74 -1.45 0.08; Ti 1.53 -1.75 2.24; Ti -2.74 1.07 -1.88; Ti 3.35 -1.05 -0.09"}, "host_atoms_displaced_over_1_Å_at_the_start": {"Ru": 1}, "rise_in_the_cell's_pressure_on_insertion_GPa": 2.27, "estimated_change_at_a_relaxed_volume_eV": {"solution_energy": -0.13, "barrier": 0.02}, "at_the_top": {"neighbours": {"Ru": {"count": 8, "shortest_Å": 2.52, "mean_Å": 2.91}, "Ti": {"count": 7, "shortest_Å": 2.73, "mean_Å": 3.17}}, "charge_e": 1.24, "volume_Å³": 14.2, "moment_μB": 0.0, "atoms_near": "Ru -0.12 1.03 -2.30; Ru 1.66 1.91 -0.21; Ti -1.10 -1.79 -1.75; Ru -0.30 1.72 2.11; Ti 0.49 -1.33 2.35; Ru -2.42 1.38 -0.09; Ru 0.60 -2.82 0.36; Ti -2.27 -0.14 1.98; Ru 1.38 -1.71 -2.14; Ru 2.23 0.56 2.08; Ti 3.10 -0.23 -0.11; Ti -0.60 3.21 0.03; Ti -1.71 -2.95 1.12"}, "moving_most_across_the_top": "the guest", "at_the_end": {"neighbours": {"Ru": {"count": 8, "shortest_Å": 2.51, "mean_Å": 2.88}, "Ti": {"count": 6, "shortest_Å": 2.87, "mean_Å": 3.12}}, "charge_e": 1.32, "volume_Å³": 13.9, "moment_μB": 0.0}, "jump_Å": 3.12, "neighbours_left_behind": 7, "other_atoms_that_moved_over_1_Å": ["Ti 2.5", "Ru 2.4", "Ru 2.3", "Ru 2.2", "Ru 1.6", "Ti 1.1"], "band": [[0.0, 0.0], [0.5, 0.5], [1.0, 0.72], [1.5], [1.8, 0.82], [2.0, 0.73], [2.0, 0.65], [2.2, 0.69], [2.2, 0.39], [2.4, 0.33], [3.1, 0.33]], "band's_warnings": ["neb_end_point"], "other_bands'_tops_eV": ["1.10", "1.94 (unfinished)"], "moved_with_spin": false, "rise_in_the_cell's_pressure_from_start_to_top_GPa": -0.17}}, {"cell": 2, "solution_energy_eV": {"PBEsol": -2.01, "RPBE": -1.87}, "barrier_eV": {"r²SCAN": 1.06, "PBEsol": 0.99, "RPBE": 0.94}, "top_over_the_element_eV": {"PBEsol": -1.02, "RPBE": -0.94}, "end_over_start_eV": {"r²SCAN": -1.16, "PBEsol": -1.02, "RPBE": -1.07}, "log10_of_the_hop's_rate_per_s": {"100 °C": {"r²SCAN": -1.4, "PBEsol": -0.5, "RPBE": 0.2, "spread": 1.6}, "400 °C": {"r²SCAN": 5.2, "PBEsol": 5.7, "RPBE": 6.1, "spread": 0.9}}, "in_r²SCAN": {"start's_distance_from_the_void_Å": 0.8, "at_the_start": {"neighbours": {"Ru": {"count": 7, "shortest_Å": 2.62, "mean_Å": 2.95}, "Ti": {"count": 8, "shortest_Å": 2.88, "mean_Å": 3.05}}, "charge_e": 1.21, "volume_Å³": 14.5, "moment_μB": 0.0, "atoms_near": "Ru -0.67 1.05 2.30; Ru 0.78 -2.60 -0.17; Ru 2.09 0.95 1.48; Ru -2.57 0.98 -0.52; Ti 0.34 -1.34 -2.52; Ti 2.67 -1.01 -0.44; Ti -2.54 -0.46 1.36; Ru -1.84 -2.01 -1.21; Ti 1.52 -1.59 2.01; Ti -0.23 1.83 -2.37; Ti 1.80 2.33 -0.58; Ti -0.97 2.82 0.61; Ru 2.22 0.60 -2.45; Ru -0.98 -1.88 2.69"}, "host_atoms_displaced_over_1_Å_at_the_start": {"Ru": 3, "Ti": 7}, "rise_in_the_cell's_pressure_on_insertion_GPa": 2.1, "estimated_change_at_a_relaxed_volume_eV": {"solution_energy": -0.11, "barrier": -0.04}, "at_the_top": {"neighbours": {"Ru": {"count": 6, "shortest_Å": 2.46, "mean_Å": 2.96}, "Ti": {"count": 9, "shortest_Å": 2.79, "mean_Å": 3.21}}, "charge_e": 1.27, "volume_Å³": 15.5, "moment_μB": 0.0, "atoms_near": "Ru 2.29 0.61 0.65; Ti -2.61 -0.96 0.28; Ru -1.64 1.95 1.22; Ru 0.33 -2.63 -0.98; Ti -0.89 2.55 -1.00; Ti 1.61 -2.26 1.09; Ti 2.38 -1.30 -1.35; Ru -1.04 -2.35 1.67; Ti 1.83 1.90 -1.57; Ru -2.63 0.56 -1.57; Ti 0.65 -0.74 3.20; Ru 1.18 3.23 0.47; Ti 1.31 2.04 2.60; Ti -0.36 1.30 -3.31"}, "moving_most_across_the_top": "the guest", "at_the_end": {"neighbours": {"Ru": {"count": 8, "shortest_Å": 2.58, "mean_Å": 2.77}, "Ti": {"count": 6, "shortest_Å": 2.92, "mean_Å": 3.28}}, "charge_e": 1.48, "volume_Å³": 13.1, "moment_μB": 0.0}, "jump_Å": 2.94, "neighbours_left_behind": 9, "other_atoms_that_moved_over_1_Å": ["Ti 2.7", "Ru 2.2", "Ru 1.8", "Ru 1.2"], "band": [[0.0, 0.0], [0.4, 0.7], [1.0, 1.01], [1.5, 0.83], [1.5, 0.88], [1.5, 0.37], [1.8, 0.56], [2.2, 1.0], [2.7, 0.44], [2.9, -0.69], [2.9, -1.15]], "other_bands'_tops_eV": ["1.53 (unfinished)"], "moved_with_spin": false, "rise_in_the_cell's_pressure_from_start_to_top_GPa": 0.36}}, {"cell": 3, "took_the_site_of_a_host_atom": "Ru", "solution_energy_eV": {"r²SCAN": -0.63, "PBEsol": -0.52, "RPBE": -0.57}, "barrier_eV": {"r²SCAN": 1.34, "PBEsol": 1.03, "RPBE": 1.22}, "top_over_the_element_eV": {"r²SCAN": 0.72, "PBEsol": 0.51, "RPBE": 0.65}, "end_over_start_eV": {"r²SCAN": 0.53, "PBEsol": 0.37, "RPBE": 0.59}, "log10_of_the_hop's_rate_per_s": {"100 °C": {"r²SCAN": -5.2, "PBEsol": -1.0, "RPBE": -3.5, "spread": 4.2}, "400 °C": {"r²SCAN": 3.1, "PBEsol": 5.4, "RPBE": 4.0, "spread": 2.3}}, "in_r²SCAN": {"start's_distance_from_the_void_Å": 3.0, "at_the_start": {"neighbours": {"Ru": {"count": 7, "shortest_Å": 2.6, "mean_Å": 2.93}, "Ti": {"count": 8, "shortest_Å": 2.89, "mean_Å": 3.1}}, "charge_e": 1.31, "volume_Å³": 14.4, "moment_μB": 0.0, "atoms_near": "Ru -1.40 -0.72 -2.07; Ru 0.08 2.63 0.23; Ru -1.33 0.83 2.27; Ru 1.42 -0.71 -2.33; Ru 2.64 1.09 -0.20; Ti -2.21 -1.51 1.08; Ti 1.40 1.32 2.20; Ti 2.70 -1.32 -0.28; Ti 1.11 1.79 -2.19; Ti -1.83 1.77 -1.66; Ti -0.23 -2.86 -1.03; Ti -0.11 -1.29 2.85; Ru 1.05 -2.81 1.28; Ru -3.50 0.52 -0.08"}, "host_atoms_displaced_over_1_Å_at_the_start": {"Ru": 1, "Ti": 1}, "rise_in_the_cell's_pressure_on_insertion_GPa": 2.9, "estimated_change_at_a_relaxed_volume_eV": {"solution_energy": -0.2, "barrier": 0.07}, "at_the_top": {"neighbours": {"Ru": {"count": 6, "shortest_Å": 2.62, "mean_Å": 2.96}, "Ti": {"count": 7, "shortest_Å": 2.76, "mean_Å": 3.04}}, "charge_e": 1.01, "volume_Å³": 16.4, "moment_μB": 0.0, "atoms_near": "Ru 1.89 1.79 -0.35; Ru 0.67 -0.02 -2.60; Ti -2.64 0.81 -0.18; Ti 2.51 -0.92 -0.84; Ti 0.56 1.79 2.09; Ru 0.15 -2.56 1.23; Ti -1.27 -2.17 -1.51; Ti -2.16 -1.26 1.57; Ru -0.79 2.91 0.04; Ru -2.07 1.38 2.13; Ru -1.93 0.10 -2.68; Ti 0.22 2.42 -2.36"}, "moving_most_across_the_top": "Ti, 2.8 Å from the guest", "at_the_end": {"neighbours": {"Ru": {"count": 7, "shortest_Å": 2.47, "mean_Å": 3.13}, "Ti": {"count": 8, "shortest_Å": 2.68, "mean_Å": 3.04}}, "charge_e": 0.99, "volume_Å³": 16.3, "moment_μB": 0.0}, "jump_Å": 2.01, "neighbours_left_behind": 6, "other_atoms_that_moved_over_1_Å": ["Ti 2.3", "Ti 1.9"], "band": [[0.0, 0.0], [0.1, 0.1], [0.3, 0.64], [0.4, 0.87], [0.5, 0.69], [0.6, 0.86], [1.2, 1.35], [1.7, 0.99], [2.0, 0.53], [2.0, 0.61]], "band's_warnings": ["neb_end_point"], "moved_with_spin": false, "rise_in_the_cell's_pressure_from_start_to_top_GPa": -0.53}}, {"cell": 3, "took_the_site_of_a_host_atom": "Ti", "solution_energy_eV": {"r²SCAN": 0.73, "PBEsol": 0.77, "RPBE": 0.68}, "barrier_eV": {"r²SCAN": 0.87, "PBEsol": 0.6, "RPBE": 0.7}, "top_over_the_element_eV": {"r²SCAN": 1.6, "PBEsol": 1.37, "RPBE": 1.39}, "end_over_start_eV": {"r²SCAN": -0.84, "PBEsol": -0.76, "RPBE": -0.76}, "log10_of_the_hop's_rate_per_s": {"100 °C": {"r²SCAN": 1.1, "PBEsol": 4.8, "RPBE": 3.4, "spread": 3.7}, "400 °C": {"r²SCAN": 6.6, "PBEsol": 8.7, "RPBE": 7.9, "spread": 2.1}}, "host_settled_by_eV": {"r²SCAN": 0.29}, "in_r²SCAN": {"start's_distance_from_the_void_Å": 1.5, "at_the_start": {"neighbours": {"Ru": {"count": 8, "shortest_Å": 2.6, "mean_Å": 2.9}, "Ti": {"count": 6, "shortest_Å": 2.89, "mean_Å": 3.02}}, "charge_e": 1.31, "volume_Å³": 14.1, "moment_μB": 0.0, "atoms_near": "Ru 0.67 -2.42 -0.66; Ru -0.68 2.53 0.13; Ru 2.17 -0.72 1.41; Ru -0.17 1.02 -2.51; Ti -0.48 1.33 2.51; Ti 2.01 -0.12 -2.07; Ru -2.78 0.69 0.61; Ru 1.83 2.11 -0.95; Ti -0.05 -2.30 1.93; Ti -2.52 -1.72 -0.13; Ti -2.37 0.91 -1.71; Ti -0.62 -1.48 -2.78; Ru 1.66 2.35 1.67; Ru -2.00 -1.22 2.48"}, "host_atoms_displaced_over_1_Å_at_the_start": {"Ru": 2, "Ti": 2}, "rise_in_the_cell's_pressure_on_insertion_GPa": 3.12, "estimated_change_at_a_relaxed_volume_eV": {"solution_energy": -0.2, "barrier": 0.07}, "at_the_top": {"neighbours": {"Ru": {"count": 8, "shortest_Å": 2.57, "mean_Å": 2.97}, "Ti": {"count": 6, "shortest_Å": 2.82, "mean_Å": 2.91}}, "charge_e": 1.25, "volume_Å³": 14.6, "moment_μB": 0.0, "atoms_near": "Ru -2.15 1.15 0.81; Ru 1.89 -1.98 -0.43; Ti 2.55 0.35 -1.15; Ru 0.70 1.60 -2.22; Ti 0.93 -1.46 2.26; Ti -1.57 1.95 -1.41; Ru -0.61 -2.84 0.28; Ti 0.24 -1.50 -2.51; Ti -2.49 -1.50 0.63; Ru 0.19 2.96 0.21; Ti 0.27 1.71 2.49; Ru -1.31 -0.69 2.74; Ru 2.82 0.10 1.48; Ru -2.27 -1.17 -2.21"}, "moving_most_across_the_top": "Ti, 3.0 Å from the guest", "at_the_end": {"neighbours": {"Ru": {"count": 6, "shortest_Å": 2.52, "mean_Å": 2.78}, "Ti": {"count": 8, "shortest_Å": 3.08, "mean_Å": 3.16}}, "charge_e": 1.32, "volume_Å³": 14.4, "moment_μB": 0.0}, "jump_Å": 2.88, "neighbours_left_behind": 6, "other_atoms_that_moved_over_1_Å": ["Ti 2.9", "Ti 2.4", "Ru 2.4", "Ru 1.9", "Ru 1.8", "Ti 1.7"], "band": [[0.0, 0.0], [0.1, 0.06], [0.1, 0.05], [0.5, 0.58], [1.1], [1.5, 0.66], [2.2, 0.22], [2.8, -0.05], [2.9, -0.23], [2.9, -0.72], [2.9, -0.86]], "other_bands'_tops_eV": ["1.06", "1.06", "1.99 (unfinished)"], "moved_with_spin": false, "rise_in_the_cell's_pressure_from_start_to_top_GPa": -0.56}}], "run_times": ["a search for paths on the learned potential PET-MAD-S 1.6 (101 atoms): 6,085 s on 16 vCPUs (AMD EPYC).", "r²SCAN relaxations and elastic bands in our DFT code, for a guest in a void, 12 runs (101 atoms): 38 to 119 s each on one H100.", "searches for saddles and their ends with a learned potential, and not DFT, 6 runs (101 atoms): 13 to 173 s each on one shared H100.", "searches for lower electronic states, and single points in r²SCAN, PBEsol and RPBE, in our DFT code, 8 runs (100 to 101 atoms): 37 to 148 s each on one H100.", "a search for paths on the learned potential PET-MAD-S 1.6 (101 atoms): 1,942 s on 4 vCPUs (AMD EPYC).", "r²SCAN relaxation of an element's crystal in our DFT code (2 atoms): 15 s on 8 vCPUs (AMD EPYC).", "PBEsol relaxation of an element's crystal in our DFT code (2 atoms): 10 s on 8 vCPUs (AMD EPYC).", "RPBE relaxation of an element's crystal in our DFT code (2 atoms): 11 s on 8 vCPUs (AMD EPYC).", "searches for lower electronic states, and single points in r²SCAN, PBEsol and RPBE, in our DFT code, 2 runs (100 atoms): 41 to 43 s each on one H200."]}